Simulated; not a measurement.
{"material": "amorphous Si₆₄P₂₀B₉Al₇ oxide", "family": "silicate glasses and oxynitrides", "design": {"base": "Si", "second": "Al", "second_percent": 7, "third": "B", "third_percent": 9, "fourth": "P", "fourth_percent": 20, "nitrogen": 0}, "nominal_atomic_percent": {"Al": 2.32, "B": 2.98, "O": 66.89, "P": 6.62, "Si": 21.19}, "method": "The learned potential PET-MAD-S 1.6 cooled 6 melts of about 100 atoms (starting temperature 4200 to 4500 K) at 120 K/ps, with its pressure corrected to DFT's, to 45% of their starting temperature, and then to 300 K in a few ps. r²SCAN+rVV10 then relaxed each glass's atoms and volume at 0 K. Springs kept the hot anions from pairing. So fast a quench leaves more disorder than a real glass has, and the composition may really crystallise or unmix. VASP then calculated the cells in r²SCAN+rVV10 at one k-point, without spin. A learned potential proposes how the ions follow a strain or a field, and directions in which it slides are pinned. That can leave one cell's modulus a fifth too high. The moduli are Voigt's averages, an upper bound. Neighbours are counted within 1.32 times the cation's usual distance to its three nearest anions, and their means are over the cations. The mean bond length averages each kind of bond's median. The formation energy is from the elements' crystals and molecules, with no correction. The electrons' responses are plain r²SCAN's. The spectrum is of independent electrons on a finer mesh, with the empty bands raised by HSE06's shift. Tauc's line is fitted where α is 30,000 to 200,000 per cm, and no gap is given where it ends well below the cells' lowest transitions. The index is at 633 nm, from ε∞ in a finite field, with that spectrum's dispersion.", "check_against_measurements": {"summary": "Against measurements on dense films and bulk glasses of oxides and oxynitrides, this method's mean error, and its root-mean-square error in a change, were: density 1% low and 5% (45 cases); Young's modulus 18% low and 21% (29 cases); index 1% high and 3% (34 cases); dielectric constant κ 3% low and 37% (76 cases); Tauc gap 13% low and 23% (31 cases, and 1 with no value). Over amorphous materials of all sorts, they were 1% high and 2% for 50 bond lengths, and 1% high and 13% for 53 coordination numbers. No formation energy or thermal conductivity was compared.", "properties": {"density": {"bar": "met", "least_change_taken_as_resolved": "12%"}, "Young's modulus": {"bar": "missed, with an error in a change of 21% (23% among films), against a bar of 11% and 64% for predicting no change", "least_change_taken_as_resolved": "26%"}, "refractive index": {"bar": "missed, with an error in a change of 4.1% among films, against a bar of 3.5% and 19% for predicting no change", "least_change_taken_as_resolved": "7%"}, "dielectric constant κ": {"bar": "missed, with an error in a change of 37% (45% among films), against a bar of 15% and 90% for predicting no change", "least_change_taken_as_resolved": "45%"}, "Tauc gap": {"bar": "missed, with an error in a change of 23%, against a bar of 9% and 39% for predicting no change", "least_change_taken_as_resolved": "26%"}, "mean bond length": {"bar": "missed, with an error in a change of 2.7% among films, against a bar of 2% and 22% for predicting no change", "least_change_taken_as_resolved": "4%"}, "mean coordination number": {"bar": "missed, with an error in a change of 13% (15% among films), against a bar of 10% and 69% for predicting no change", "least_change_taken_as_resolved": "17%"}}}, "density_g_per_cm3": {"mean": 2.283, "standard_error": 0.028, "cells": 6}, "youngs_modulus_gpa": {"mean": 63.032, "standard_error": 3.31, "cells": 6}, "refractive_index": {"mean": 1.487, "standard_error": 0.005, "cells": 4}, "static_dielectric_constant": {"mean": 4.178, "standard_error": 0.073, "cells": 4}, "tauc_gap_ev": {"mean": 7.587, "standard_error": 0.081, "cells": 4}, "mean_coordination": {"mean": 3.95, "standard_error": 0.013, "cells": 6}, "mean_bond_length_angstrom": {"mean": 1.596, "standard_error": 0.002, "cells": 6}, "formation_energy_ev_per_atom": {"mean": -2.777, "standard_error": 0.009, "cells": 6}, "neighbours": {"Al": {"O": {"number": 4.143, "median_distance_angstrom": 1.749}}, "B": {"O": {"number": 3.111, "median_distance_angstrom": 1.374}}, "O": {"Al": {"number": 0.144, "median_distance_angstrom": 1.749}, "B": {"number": 0.139, "median_distance_angstrom": 1.374}, "P": {"number": 0.398, "median_distance_angstrom": 1.54}, "Si": {"number": 1.274, "median_distance_angstrom": 1.62}}, "P": {"O": {"number": 4.0, "median_distance_angstrom": 1.54}}, "Si": {"O": {"number": 4.031, "median_distance_angstrom": 1.62}}}, "spectrum": {"note": "Near and below the gap it includes the defect states that so fast a quench leaves.", "photon_energy_ev": [6.6, 7.1, 7.6, 8.1, 8.6, 9.1, 9.6, 10.1, 10.6], "epsilon_2": [0.004, 0.013, 0.035, 0.087, 0.183, 0.328, 0.62, 1.002, 1.442]}, "notes_on_the_results": {"remarks": ["HSE06's highest filled and lowest empty levels at Γ, which may be a defect's, lie 6.39, 6.08, 6.69, 6.20 eV apart in the cells. It puts the six levels on each side of the gap 1.14 eV further apart, on average, than r²SCAN does.", "Tauc's line is fitted to the cells' mean r²SCAN spectrum of independent electrons, raised by that much, where α is 30,000 to 200,000 cm⁻¹. α first reaches 10,000 cm⁻¹ at 7.75 eV and 100,000 cm⁻¹ at 9.25 eV.", "The cells' own indices are 1.475, 1.499, 1.481, 1.492, and those cells' mean density is 2.321 g/cm³."]}, "run_times": ["melt and quench on the learned potential PET-MAD-S 1.6 (with VASP's single points, to correct its pressure), 6 runs (99 to 103 atoms): 8,040 to 12,022 s each on 4 vCPUs (AMD EPYC).", "r²SCAN+rVV10 relaxation in VASP, 6 runs (99 to 103 atoms): 195 to 684 s each on 16 vCPUs (AMD EPYC, Intel Xeon).", "r²SCAN response to a field in VASP, 4 runs (99 to 103 atoms): 1,130 to 1,933 s each on 16 vCPUs (AMD EPYC).", "r²SCAN+rVV10 force constants in VASP, 4 runs (99 to 103 atoms): 431 to 839 s each on 16 vCPUs (AMD EPYC, Intel Xeon).", "r²SCAN+rVV10 elastic constants in VASP, 6 runs (99 to 103 atoms): 913 to 1,209 s each on 16 vCPUs (AMD EPYC).", "HSE06 levels in VASP, 4 runs (99 to 103 atoms): 103 to 301 s each on 16 vCPUs (AMD EPYC, Intel Xeon).", "r²SCAN optical spectrum in VASP, 4 runs (99 to 103 atoms): 447 to 717 s each on 16 vCPUs (AMD EPYC).", "r²SCAN response to a field in VASP (again, by damped steps, as the Born charges had missed their sum rule) (99 atoms): 1,089 s on 16 vCPUs (Intel Xeon)."]}